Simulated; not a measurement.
{"formula": "Tm2MgGe2", "space_group": "P4/mbm", "property": "surface energy and work function", "of": {"face": "(1 1 0)", "termination": "half a plane of Mg, with Tm at 0.73 Å beneath it as cut"}, "method": {"name": "r²SCAN on a slab", "program": "our DFT code", "known_error": "In our r²SCAN tests, work functions were 0.2 eV too low on average and up to 0.7 (37 faces of 16 crystals), and five elements' mean surface energies within 21% of measurement; compounds' are untested."}, "notes": ["The surface stress is rough: in our test on one face of a metal, it went from 0.8 to 1.9 N/m with the mesh and the thickness.", "The cut leaves half of one plane on each side, and a face that ends in a whole plane can have very different values.", "The cut breaks 19.0 Tm–Mg (3.36 Å), 9.5 Mg–Ge (2.83 Å) and 9.5 Tm–Ge (2.90 Å) bonds per nm², for the two new faces together.", "The slab is bare and stoichiometric. A learned potential (PET-OMat) chose its cut and starting positions, from which r²SCAN relaxed it. A reconstruction may have been missed, and no other thickness was tried.", "The remaining notes are on the crystal's structure and ground state.", "Tm is calculated as trivalent, with its 4f electrons held in the core, so their moment and levels are left out. Its PAW file is pslibrary's, regenerated with an added f projector that was set by agreement with VASP."], "values": {"surface_energy_J_per_m2": 1.47, "work_function_eV": 3.44, "tensile_surface_stress_averaged_over_directions_N_per_m": 1.0, "outer_atoms_move_out_from_slab_middle_A": {"Mg": -0.06}}, "structure": {"cell": {"a": 7.152, "c": 4.169}, "sites": [["Tm", "4g", 0.1774, 0.6774, 0], ["Mg", "2b", 0, 0, 0.5], ["Ge", "4h", 0.376, 0.876, 0.5]], "relaxed_in": "r²SCAN", "starting_structure": "a calculated one from the Materials Project", "slab": {"atoms": 30, "thickness_A": 15.2, "surface_cell": {"a": 4.17, "b": 10.11, "gamma": 90.0}}}, "ground_state": {"method": "r²SCAN", "program": "our DFT code", "energy_above_hull_meV_per_atom": 0, "magnetic_order_without_4f_moments": "none"}, "notes_on_the_results": {"notes": ["Another cut of this face gives 1.53 J/m², as the mean of its two sides."]}, "run_times": {"this_property": ["The learned potential PET-OMat, first guess at the structure, which DFT may not use (10 atoms): 11 s on 4 vCPUs (AMD EPYC).", "The learned potential PET-OMat, screening and relaxations of candidate slabs, 3 runs (at most 112 atoms): from 43 s (1 face) to 2.8 min (12 faces) on 16 vCPUs (AMD EPYC), summing to 4.3 min.", "Our DFT code, r²SCAN relaxation in a fixed cell, 5 runs (cell with vacuum): from 41 s (20 atoms, 54 k-points, 5 steps) to 67 s (30 atoms, 36 k-points, 4 steps) on 16 vCPUs (AMD EPYC), summing to 4.8 min.", "Our DFT code, r²SCAN single point, 9 runs: from 13 s (10 atoms, 1,014 k-points) to 83 s (40 atoms, 52 k-points, cell with vacuum) on 16 vCPUs (AMD EPYC), summing to 6.4 min.", "Together these used 4.2 vCPU-hours.", "These runs were for 5 cuts of its faces together."]}}